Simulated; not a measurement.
{"series": "On chlorides, heavier halides and chlorinated surfaces, a metal atom takes 2 C₂H₅ in exchange for the surface's halide", "what_changes": "the surface", "about": "These values are gathered from the members' own records, and the series may have further members that aren't given here. A pair of members is compared in the methods that have both. The methods disagree on it if two put it in opposite orders, each by more than any stated margin, and it's otherwise too close to tell if one is within that margin. Signs are counted likewise. A percentage is null where the mean size is within the margin. Agreement between methods doesn't show that they're right.", "quantities": [{"quantity": "the energy to take up the last ligand from its acid, in eV", "methods_and_checks": ["A model of a step in thermal atomic layer etching. Materials and reagents are varied systematically, so this pair needn't be a known or workable etch. Each value is the energy of its equation's right side less the left, so a large positive one is a very unfavourable step. What isn't in square brackets is a gas. Each gas is the one written molecule, though some would condense or form dimers, as those of Al and Ga do strongly. Plane-wave PAW DFT, with no zero-point terms. Learned potentials proposed the structures, r²SCAN+rVV10 converged them, and any other method is a single point on those. RPBE has no dispersion term, so can put a state that dispersion binds, as it does a large adsorbed molecule, far too high. This sort missed our check against the temperatures at which chlorosilanes and TiCl₄ begin to etch fluoride powders, which tests only an order. Over 17 cases, the energy of an atom's whole removal from one flat face in r²SCAN+rVV10 put 28 of 38 like pairs (74%) in the measured order, where the mark was 75% and chance gives 50%. Those cases rest on seven slabs, and no other ligand or sort of surface was tested. With two or more ligands on the atom, one search alone can miss a far lower form. "], "members": [{"member": "CoCl₂(10-14)", "note": "[Co with 1 C₂H₅] + C₂H₆ → [Co with 2 C₂H₅] + HCl. In r²SCAN+rVV10 another spin of the surface lies within 0.3 eV, which the other methods didn't calculate and may prefer. In the surface with 1 C₂H₅ on its Co atom and 1 Cl fewer, the gap has all but closed in r²SCAN+rVV10, and the methods can differ much over that. In the surface with 2 C₂H₅ on its Co atom and 2 Cl fewer, the gap has all but closed in r²SCAN+rVV10, and the methods can differ much over that. HSE06-D3(BJ) is less sure here. Its own record lists a doubt.", "r²SCAN+rVV10": 1.81, "HSE06-D3(BJ)": 2.1, "rev-vdW-DF2": 1.59, "RPBE": 1.82}, {"member": "CoCl₂(10-14) with one added CoCl₂ unit", "note": "[Co with 1 C₂H₅] + C₂H₆ → [Co with 2 C₂H₅] + HCl. It starts from a rebuilt surface, 0.15 eV below the prepared one in r²SCAN+rVV10, in which the Co atom has moved 2.9 Å and has 4 Cl as neighbours. In r²SCAN+rVV10 another spin of the surface lies within 0.3 eV, which the other methods didn't calculate and may prefer. With 1 C₂H₅, the Co atom has moved 2.7 Å from its place in the rebuilt surface. With 2 C₂H₅, the Co atom has moved 3.1 Å from its place in the rebuilt surface. HSE06-D3(BJ), RPBE and rev-vdW-DF2 are less sure here.", "r²SCAN+rVV10": 1.6, "HSE06-D3(BJ)": 1.71, "rev-vdW-DF2": 1.4, "RPBE": 1.73}, {"member": "CuCl₂(001)", "note": "[Cu with 1 C₂H₅] + C₂H₆ → [Cu with 2 C₂H₅] + HCl. On the surface the Cu ion changes its valence. In the surface with 1 C₂H₅ on its Cu atom and 1 Cl fewer, the gap has all but closed in r²SCAN+rVV10, and the methods can differ much over that. In the surface with 2 C₂H₅ on its Cu atom and 2 Cl fewer, the gap has all but closed in r²SCAN+rVV10, and the methods can differ much over that. By a learned potential, the surface with 2 C₂H₅ on its Cu atom and 2 Cl fewer is metastable by about 2.0 eV. HSE06-D3(BJ), RPBE and rev-vdW-DF2 are less sure here. Its own record lists a doubt.", "r²SCAN+rVV10": 1.54, "HSE06-D3(BJ)": 1.7, "rev-vdW-DF2": 1.39, "RPBE": 1.55}, {"member": "LaCl₃(10-10)", "note": "[La with 1 C₂H₅] + C₂H₆ → [La with 2 C₂H₅] + HCl. With 2 C₂H₅, a form with a ligand on a neighbouring atom may lie lower.", "r²SCAN+rVV10": 2.96, "HSE06-D3(BJ)": 2.95, "rev-vdW-DF2": 2.85, "RPBE": 3.04, "ωB97M-V": 2.96}, {"member": "MgCl₂(10-14)", "note": "[Mg with 1 C₂H₅] + C₂H₆ → [Mg with 2 C₂H₅] + HCl. With 2 C₂H₅, a form with a ligand on a neighbouring atom may lie lower.", "r²SCAN+rVV10": 2.98, "HSE06-D3(BJ)": 2.92, "rev-vdW-DF2": 2.84, "RPBE": 3.06, "ωB97M-V": 2.92}, {"member": "MnCl₂(10-14)", "note": "[Mn with 1 C₂H₅] + C₂H₆ → [Mn with 2 C₂H₅] + HCl.", "r²SCAN+rVV10": 2.69, "HSE06-D3(BJ)": 2.7, "rev-vdW-DF2": 2.52, "RPBE": 2.74, "ωB97M-V": 2.73}, {"member": "NiCl₂(10-14)", "note": "[Ni with 1 C₂H₅] + C₂H₆ → [Ni with 2 C₂H₅] + HCl. In r²SCAN+rVV10 another spin of the surface lies within 0.3 eV, which the other methods didn't calculate and may prefer. The Ni ion's spin changes, on which methods differ much. HSE06-D3(BJ), RPBE and rev-vdW-DF2 are less sure here. Its own record lists a doubt.", "r²SCAN+rVV10": 1.78, "HSE06-D3(BJ)": 2.3, "rev-vdW-DF2": 1.06, "RPBE": 1.08}, {"member": "NiCl₂(10-14) with one added NiCl₂ unit", "note": "[Ni with 1 C₂H₅] + C₂H₆ → [Ni with 2 C₂H₅] + HCl. It starts from a rebuilt surface, 0.07 eV below the prepared one in r²SCAN+rVV10, in which the Ni atom has moved 2.9 Å and has 4 Cl as neighbours. With 1 C₂H₅, the Ni atom has moved 3.2 Å from its place in the rebuilt surface. With 2 C₂H₅, the Ni atom has moved 2.0 Å from its place in the rebuilt surface. rev-vdW-DF2 is less sure here.", "r²SCAN+rVV10": 1.68, "HSE06-D3(BJ)": 1.85, "rev-vdW-DF2": 1.47, "RPBE": 1.61}, {"member": "chlorinated monoclinic HfO₂(-111), with 9.2 Cl per nm²", "note": "[Hf with 1 C₂H₅] + C₂H₆ → [Hf with 2 C₂H₅] + HCl. It starts from a rebuilt surface, 0.76 eV below the prepared one in r²SCAN+rVV10, in which the Hf atom has already come out onto the surface, 3.2 Å from its site, and has 5 Cl and 1 O as neighbours. Some O and Cl have also changed sites. With 2 C₂H₅, a form with a ligand on a neighbouring atom may lie lower. Its own record lists a doubt.", "r²SCAN+rVV10": 2.32, "HSE06-D3(BJ)": 2.28, "rev-vdW-DF2": 2.24, "RPBE": 2.39, "ωB97M-V": 2.26}, {"member": "α-PdCl₂(110)", "note": "[Pd with 1 C₂H₅] + C₂H₆ → [Pd with 2 C₂H₅] + HCl. With 2 C₂H₅, a ligand is mainly bonded to a neighbouring Pd atom. By a learned potential, the surface with 2 C₂H₅ on its Pd atom and 2 Cl fewer is metastable by about 0.5 eV.", "r²SCAN+rVV10": 1.33, "HSE06-D3(BJ)": 1.36, "rev-vdW-DF2": 1.3, "RPBE": 1.6}, {"member": "δ-ZnCl₂(100)", "note": "[Zn with 1 C₂H₅] + C₂H₆ → [Zn with 2 C₂H₅] + HCl. With 2 C₂H₅, a ligand is mainly bonded to a neighbouring Zn atom. By a learned potential, the surface with 2 C₂H₅ on its Zn atom and 2 Cl fewer is metastable by about 0.6 eV.", "r²SCAN+rVV10": 2.22, "HSE06-D3(BJ)": 2.2, "rev-vdW-DF2": 2.03, "RPBE": 2.19, "ωB97M-V": 2.2}], "agreement": {"margin": 0.03, "all methods but RPBE": {"on_each_member's_sign": {"agree": 11, "disagree": 0}, "on_each_pair's_order": {"agree": 46, "disagree": 6, "too_close_to_tell": 3}}, "all methods": {"on_each_member's_sign": {"agree": 11, "disagree": 0}, "on_each_pair's_order": {"agree": 43, "disagree": 8, "too_close_to_tell": 4}}, "HSE06-D3(BJ) against r²SCAN+rVV10": {"on_each_member's_sign": {"agree": 11, "disagree": 0}, "on_each_pair's_order": {"agree": 50, "disagree": 1, "too_close_to_tell": 4}, "mean_difference": 0.105, "mean_absolute_difference_as_percent_of_the_mean_size": 6.2, "mean_absolute_difference_in_changes_between_members_as_percent_of_their_mean_size": 27.6}, "rev-vdW-DF2 against r²SCAN+rVV10": {"on_each_member's_sign": {"agree": 11, "disagree": 0}, "on_each_pair's_order": {"agree": 48, "disagree": 4, "too_close_to_tell": 3}, "mean_difference": -0.202, "mean_absolute_difference_as_percent_of_the_mean_size": 9.7, "mean_absolute_difference_in_changes_between_members_as_percent_of_their_mean_size": 23.6}, "ωB97M-V against r²SCAN+rVV10": {"on_each_member's_sign": {"agree": 5, "disagree": 0}, "on_each_pair's_order": {"agree": 9, "disagree": 0, "too_close_to_tell": 1}, "mean_difference": -0.02, "mean_absolute_difference_as_percent_of_the_mean_size": 1.4, "mean_absolute_difference_in_changes_between_members_as_percent_of_their_mean_size": 12.0}, "RPBE against r²SCAN+rVV10": {"on_each_member's_sign": {"agree": 11, "disagree": 0}, "on_each_pair's_order": {"agree": 46, "disagree": 6, "too_close_to_tell": 3}, "mean_difference": -0.00909, "mean_absolute_difference_as_percent_of_the_mean_size": 6.5, "mean_absolute_difference_in_changes_between_members_as_percent_of_their_mean_size": 32.7}}}, {"quantity": "the energy for the atom to leave with its ligands, in eV", "methods_and_checks": ["A model of a step in thermal atomic layer etching. Materials and reagents are varied systematically, so this pair needn't be a known or workable etch. Each value is the energy of its equation's right side less the left, so a large positive one is a very unfavourable step. What isn't in square brackets is a gas. Each gas is the one written molecule, though some would condense or form dimers, as those of Al and Ga do strongly. Plane-wave PAW DFT, with no zero-point terms. Learned potentials proposed the structures, r²SCAN+rVV10 converged them, and any other method is a single point on those. RPBE has no dispersion term, so can put a state that dispersion binds, as it does a large adsorbed molecule, far too high. This sort missed our check against the temperatures at which chlorosilanes and TiCl₄ begin to etch fluoride powders, which tests only an order. Over 17 cases, the energy of an atom's whole removal from one flat face in r²SCAN+rVV10 put 28 of 38 like pairs (74%) in the measured order, where the mark was 75% and chance gives 50%. Those cases rest on seven slabs, and no other ligand or sort of surface was tested. With two or more ligands on the atom, one search alone can miss a far lower form. "], "members": [{"member": "CoCl₂(10-14)", "note": "[Co with 2 C₂H₅] → [vacancy] + Co(C₂H₅)₂. In the surface with 2 C₂H₅ on its Co atom and 2 Cl fewer, the gap has all but closed in r²SCAN+rVV10, and the methods can differ much over that. In r²SCAN+rVV10 another spin of Co(C₂H₅)₂ lies within 0.3 eV, which the other methods didn't calculate and may prefer. HSE06-D3(BJ) is less sure here. Its own record lists a doubt.", "r²SCAN+rVV10": 2.41, "HSE06-D3(BJ)": 1.9, "rev-vdW-DF2": 2.4, "RPBE": 0.88}, {"member": "CoCl₂(10-14) with one added CoCl₂ unit", "note": "[Co with 2 C₂H₅] → [vacancy] + Co(C₂H₅)₂. It starts from a rebuilt surface, 0.15 eV below the prepared one in r²SCAN+rVV10, in which the Co atom has moved 2.9 Å and has 4 Cl as neighbours. With 2 C₂H₅, the Co atom has moved 3.1 Å from its place in the rebuilt surface. In r²SCAN+rVV10 another spin of Co(C₂H₅)₂ lies within 0.3 eV, which the other methods didn't calculate and may prefer. HSE06-D3(BJ), RPBE and rev-vdW-DF2 are less sure here.", "r²SCAN+rVV10": 1.97, "HSE06-D3(BJ)": 1.53, "rev-vdW-DF2": 2.13, "RPBE": 0.81}, {"member": "CuCl₂(001)", "note": "[Cu with 2 C₂H₅] → [vacancy] + Cu(C₂H₅)₂. On the surface the Cu ion changes its valence. In the surface with 2 C₂H₅ on its Cu atom and 2 Cl fewer, the gap has all but closed in r²SCAN+rVV10, and the methods can differ much over that. By a learned potential, the surface with 2 C₂H₅ on its Cu atom and 2 Cl fewer is metastable by about 2.0 eV. HSE06-D3(BJ), RPBE and rev-vdW-DF2 are less sure here. Its own record lists a doubt.", "r²SCAN+rVV10": 3.63, "HSE06-D3(BJ)": 3.13, "rev-vdW-DF2": 3.33, "RPBE": 1.45}, {"member": "LaCl₃(10-10)", "note": "[La with 2 C₂H₅] → [vacancy] + LaCl(C₂H₅)₂. With 2 C₂H₅, a form with a ligand on a neighbouring atom may lie lower.", "r²SCAN+rVV10": 4.47, "HSE06-D3(BJ)": 4.56, "rev-vdW-DF2": 4.07, "RPBE": 1.48, "ωB97M-V": 4.98}, {"member": "MgCl₂(10-14)", "note": "[Mg with 2 C₂H₅] → [vacancy] + Mg(C₂H₅)₂. With 2 C₂H₅, a form with a ligand on a neighbouring atom may lie lower.", "r²SCAN+rVV10": 2.52, "HSE06-D3(BJ)": 2.56, "rev-vdW-DF2": 2.15, "RPBE": 0.75, "ωB97M-V": 2.5}, {"member": "MnCl₂(10-14)", "note": "[Mn with 2 C₂H₅] → [vacancy] + Mn(C₂H₅)₂.", "r²SCAN+rVV10": 2.09, "HSE06-D3(BJ)": 2.24, "rev-vdW-DF2": 1.68, "RPBE": 0.13, "ωB97M-V": 2.34}, {"member": "NiCl₂(10-14)", "note": "[Ni with 2 C₂H₅] → [vacancy] + Ni(C₂H₅)₂. RPBE and rev-vdW-DF2 are less sure here. Its own record lists a doubt.", "r²SCAN+rVV10": 2.15, "HSE06-D3(BJ)": 1.87, "rev-vdW-DF2": 2.05, "RPBE": 0.66}, {"member": "NiCl₂(10-14) with one added NiCl₂ unit", "note": "[Ni with 2 C₂H₅] → [vacancy] + Ni(C₂H₅)₂. It starts from a rebuilt surface, 0.07 eV below the prepared one in r²SCAN+rVV10, in which the Ni atom has moved 2.9 Å and has 4 Cl as neighbours. With 2 C₂H₅, the Ni atom has moved 2.0 Å from its place in the rebuilt surface. rev-vdW-DF2 is less sure here.", "r²SCAN+rVV10": 1.56, "HSE06-D3(BJ)": 1.27, "rev-vdW-DF2": 1.53, "RPBE": 0.6}, {"member": "chlorinated monoclinic HfO₂(-111), with 9.2 Cl per nm²", "note": "[Hf with 2 C₂H₅] → [vacancy] + HfCl₂(C₂H₅)₂. It starts from a rebuilt surface, 0.76 eV below the prepared one in r²SCAN+rVV10, in which the Hf atom has already come out onto the surface, 3.2 Å from its site, and has 5 Cl and 1 O as neighbours. Some O and Cl have also changed sites. With 2 C₂H₅, a form with a ligand on a neighbouring atom may lie lower. Around the vacancy, 1 of the surface's own O has changed site. That state's energy includes this, on which the methods can differ much. Its own record lists a doubt.", "r²SCAN+rVV10": 2.38, "HSE06-D3(BJ)": 2.61, "rev-vdW-DF2": 1.93, "RPBE": -0.07, "ωB97M-V": 2.64}, {"member": "α-PdCl₂(110)", "note": "[Pd with 2 C₂H₅] → [vacancy] + Pd(C₂H₅)₂. With 2 C₂H₅, a ligand is mainly bonded to a neighbouring Pd atom. By a learned potential, the surface with 2 C₂H₅ on its Pd atom and 2 Cl fewer is metastable by about 0.5 eV. In r²SCAN+rVV10 the vacancy can heal by 1.3 eV.", "r²SCAN+rVV10": 3.62, "HSE06-D3(BJ)": 3.83, "rev-vdW-DF2": 2.91, "RPBE": 0.37}, {"member": "δ-ZnCl₂(100)", "note": "[Zn with 2 C₂H₅] → [vacancy] + Zn(C₂H₅)₂. With 2 C₂H₅, a ligand is mainly bonded to a neighbouring Zn atom. By a learned potential, the surface with 2 C₂H₅ on its Zn atom and 2 Cl fewer is metastable by about 0.6 eV. In r²SCAN+rVV10 the vacancy can heal by 0.8 eV.", "r²SCAN+rVV10": 1.49, "HSE06-D3(BJ)": 1.52, "rev-vdW-DF2": 1.21, "RPBE": -0.12, "ωB97M-V": 1.42}], "agreement": {"margin": 0.03, "all methods but RPBE": {"on_each_member's_sign": {"agree": 11, "disagree": 0}, "on_each_pair's_order": {"agree": 41, "disagree": 11, "too_close_to_tell": 3}}, "all methods": {"on_each_member's_sign": {"agree": 9, "disagree": 2}, "on_each_pair's_order": {"agree": 32, "disagree": 20, "too_close_to_tell": 3}}, "HSE06-D3(BJ) against r²SCAN+rVV10": {"on_each_member's_sign": {"agree": 11, "disagree": 0}, "on_each_pair's_order": {"agree": 47, "disagree": 4, "too_close_to_tell": 4}, "mean_difference": -0.115, "mean_absolute_difference_as_percent_of_the_mean_size": 9.8, "mean_absolute_difference_in_changes_between_members_as_percent_of_their_mean_size": 32.1}, "rev-vdW-DF2 against r²SCAN+rVV10": {"on_each_member's_sign": {"agree": 11, "disagree": 0}, "on_each_pair's_order": {"agree": 47, "disagree": 5, "too_close_to_tell": 3}, "mean_difference": -0.264, "mean_absolute_difference_as_percent_of_the_mean_size": 11.4, "mean_absolute_difference_in_changes_between_members_as_percent_of_their_mean_size": 27.1}, "ωB97M-V against r²SCAN+rVV10": {"on_each_member's_sign": {"agree": 5, "disagree": 0}, "on_each_pair's_order": {"agree": 9, "disagree": 1}, "mean_difference": 0.186, "mean_absolute_difference_as_percent_of_the_mean_size": 8.6, "mean_absolute_difference_in_changes_between_members_as_percent_of_their_mean_size": 22.5}, "RPBE against r²SCAN+rVV10": {"on_each_member's_sign": {"agree": 9, "disagree": 2}, "on_each_pair's_order": {"agree": 38, "disagree": 14, "too_close_to_tell": 3}, "mean_difference": -1.94, "mean_absolute_difference_as_percent_of_the_mean_size": 75.5, "mean_absolute_difference_in_changes_between_members_as_percent_of_their_mean_size": 79.7}}}, {"quantity": "the energy of the whole removal from this site, in eV", "methods_and_checks": ["A model of a step in thermal atomic layer etching. Materials and reagents are varied systematically, so this pair needn't be a known or workable etch. Each value is the energy of its equation's right side less the left, so a large positive one is a very unfavourable step. What isn't in square brackets is a gas. Each gas is the one written molecule, though some would condense or form dimers, as those of Al and Ga do strongly. Plane-wave PAW DFT, with no zero-point terms. Learned potentials proposed the structures, r²SCAN+rVV10 converged them, and any other method is a single point on those. RPBE has no dispersion term, so can put a state that dispersion binds, as it does a large adsorbed molecule, far too high. This sort missed our check against the temperatures at which chlorosilanes and TiCl₄ begin to etch fluoride powders, which tests only an order. Over 17 cases, the energy of an atom's whole removal from one flat face in r²SCAN+rVV10 put 28 of 38 like pairs (74%) in the measured order, where the mark was 75% and chance gives 50%. Those cases rest on seven slabs, and no other ligand or sort of surface was tested. With two or more ligands on the atom, one search alone can miss a far lower form. "], "members": [{"member": "CoCl₂(10-14)", "note": "[surface] + 2 C₂H₆ → [vacancy] + Co(C₂H₅)₂ + 2 HCl. In r²SCAN+rVV10 another spin of Co(C₂H₅)₂ lies within 0.3 eV, which the other methods didn't calculate and may prefer. The Co ion's spin changes, on which methods differ much. HSE06-D3(BJ) is less sure here. Its own record lists a doubt.", "r²SCAN+rVV10": 6.64, "HSE06-D3(BJ)": 7.27, "rev-vdW-DF2": 5.34, "RPBE": 4.46, "ωB97M-V": 7.41}, {"member": "CoCl₂(10-14) with one added CoCl₂ unit", "note": "[surface] + 2 C₂H₆ → [vacancy] + Co(C₂H₅)₂ + 2 HCl. It starts from a rebuilt surface, 0.15 eV below the prepared one in r²SCAN+rVV10, in which the Co atom has moved 2.9 Å and has 4 Cl as neighbours. In r²SCAN+rVV10 another spin of Co(C₂H₅)₂ lies within 0.3 eV, which the other methods didn't calculate and may prefer. The Co ion's spin changes, on which methods differ much. HSE06-D3(BJ), RPBE and rev-vdW-DF2 are less sure here.", "r²SCAN+rVV10": 5.35, "HSE06-D3(BJ)": 5.62, "rev-vdW-DF2": 4.66, "RPBE": 3.96, "ωB97M-V": 5.63}, {"member": "CuCl₂(001)", "note": "[surface] + 2 C₂H₆ → [vacancy] + Cu(C₂H₅)₂ + 2 HCl. HSE06-D3(BJ), RPBE and rev-vdW-DF2 are less sure here. Its own record lists a doubt.", "r²SCAN+rVV10": 6.63, "HSE06-D3(BJ)": 6.78, "rev-vdW-DF2": 5.61, "RPBE": 4.21}, {"member": "LaCl₃(10-10)", "note": "[surface] + 2 C₂H₆ → [vacancy] + LaCl(C₂H₅)₂ + 2 HCl.", "r²SCAN+rVV10": 10.28, "HSE06-D3(BJ)": 10.37, "rev-vdW-DF2": 9.68, "RPBE": 7.51, "ωB97M-V": 10.79}, {"member": "MgCl₂(10-14)", "note": "[surface] + 2 C₂H₆ → [vacancy] + Mg(C₂H₅)₂ + 2 HCl.", "r²SCAN+rVV10": 8.43, "HSE06-D3(BJ)": 8.35, "rev-vdW-DF2": 7.77, "RPBE": 6.71, "ωB97M-V": 8.28}, {"member": "MnCl₂(10-14)", "note": "[surface] + 2 C₂H₆ → [vacancy] + Mn(C₂H₅)₂ + 2 HCl.", "r²SCAN+rVV10": 7.52, "HSE06-D3(BJ)": 7.65, "rev-vdW-DF2": 6.79, "RPBE": 5.59, "ωB97M-V": 7.76}, {"member": "NiCl₂(10-14)", "note": "[surface] + 2 C₂H₆ → [vacancy] + Ni(C₂H₅)₂ + 2 HCl. The Ni ion's spin changes, on which methods differ much. RPBE and rev-vdW-DF2 are less sure here. Its own record lists a doubt.", "r²SCAN+rVV10": 6.4, "HSE06-D3(BJ)": 6.68, "rev-vdW-DF2": 5.13, "RPBE": 4.21, "ωB97M-V": 6.85}, {"member": "NiCl₂(10-14) with one added NiCl₂ unit", "note": "[surface] + 2 C₂H₆ → [vacancy] + Ni(C₂H₅)₂ + 2 HCl. It starts from a rebuilt surface, 0.07 eV below the prepared one in r²SCAN+rVV10, in which the Ni atom has moved 2.9 Å and has 4 Cl as neighbours. The Ni ion's spin changes, on which methods differ much. RPBE and rev-vdW-DF2 are less sure here.", "r²SCAN+rVV10": 4.52, "HSE06-D3(BJ)": 4.82, "rev-vdW-DF2": 3.41, "RPBE": 2.95, "ωB97M-V": 4.88}, {"member": "chlorinated monoclinic HfO₂(-111), with 9.2 Cl per nm²", "note": "[surface] + 2 C₂H₆ → [vacancy] + HfCl₂(C₂H₅)₂ + 2 HCl. It starts from a rebuilt surface, 0.76 eV below the prepared one in r²SCAN+rVV10, in which the Hf atom has already come out onto the surface, 3.2 Å from its site, and has 5 Cl and 1 O as neighbours. Some O and Cl have also changed sites. Around the vacancy, 1 of the surface's own O has changed site. That state's energy includes this, on which the methods can differ much. Its own record lists a doubt.", "r²SCAN+rVV10": 6.71, "HSE06-D3(BJ)": 6.86, "rev-vdW-DF2": 6.13, "RPBE": 4.4, "ωB97M-V": 6.84}, {"member": "α-PdCl₂(110)", "note": "[surface] + 2 C₂H₆ → [vacancy] + Pd(C₂H₅)₂ + 2 HCl. In r²SCAN+rVV10 the vacancy can heal by 1.3 eV.", "r²SCAN+rVV10": 6.58, "HSE06-D3(BJ)": 6.88, "rev-vdW-DF2": 5.81, "RPBE": 3.85}, {"member": "δ-ZnCl₂(100)", "note": "[surface] + 2 C₂H₆ → [vacancy] + Zn(C₂H₅)₂ + 2 HCl. In r²SCAN+rVV10 the vacancy can heal by 0.8 eV.", "r²SCAN+rVV10": 5.93, "HSE06-D3(BJ)": 5.94, "rev-vdW-DF2": 5.33, "RPBE": 4.35, "ωB97M-V": 5.84}], "agreement": {"margin": 0.03, "all methods but RPBE": {"on_each_member's_sign": {"agree": 11, "disagree": 0}, "on_each_pair's_order": {"agree": 47, "disagree": 5, "too_close_to_tell": 3}}, "all methods": {"on_each_member's_sign": {"agree": 11, "disagree": 0}, "on_each_pair's_order": {"agree": 42, "disagree": 9, "too_close_to_tell": 4}}, "HSE06-D3(BJ) against r²SCAN+rVV10": {"on_each_member's_sign": {"agree": 11, "disagree": 0}, "on_each_pair's_order": {"agree": 51, "disagree": 2, "too_close_to_tell": 2}, "mean_difference": 0.203, "mean_absolute_difference_as_percent_of_the_mean_size": 3.2, "mean_absolute_difference_in_changes_between_members_as_percent_of_their_mean_size": 12.4}, "rev-vdW-DF2 against r²SCAN+rVV10": {"on_each_member's_sign": {"agree": 11, "disagree": 0}, "on_each_pair's_order": {"agree": 50, "disagree": 3, "too_close_to_tell": 2}, "mean_difference": -0.848, "mean_absolute_difference_as_percent_of_the_mean_size": 12.4, "mean_absolute_difference_in_changes_between_members_as_percent_of_their_mean_size": 18.5}, "ωB97M-V against r²SCAN+rVV10": {"on_each_member's_sign": {"agree": 9, "disagree": 0}, "on_each_pair's_order": {"agree": 34, "disagree": 1, "too_close_to_tell": 1}, "mean_difference": 0.278, "mean_absolute_difference_as_percent_of_the_mean_size": 4.8, "mean_absolute_difference_in_changes_between_members_as_percent_of_their_mean_size": 17.4}, "RPBE against r²SCAN+rVV10": {"on_each_member's_sign": {"agree": 11, "disagree": 0}, "on_each_pair's_order": {"agree": 47, "disagree": 6, "too_close_to_tell": 2}, "mean_difference": -2.07, "mean_absolute_difference_as_percent_of_the_mean_size": 30.4, "mean_absolute_difference_in_changes_between_members_as_percent_of_their_mean_size": 33.3}}}, {"quantity": "the energy of the whole removal from the bulk crystal, in eV", "methods_and_checks": ["A model of a step in thermal atomic layer etching. Materials and reagents are varied systematically, so this pair needn't be a known or workable etch. Each value is the energy of its equation's right side less the left, so a large positive one is a very unfavourable step. What isn't in square brackets is a gas. Each gas is the one written molecule, though some would condense or form dimers, as those of Al and Ga do strongly. Plane-wave PAW DFT, with no zero-point terms. Learned potentials proposed the structures, r²SCAN+rVV10 converged them, and any other method is a single point on those. RPBE has no dispersion term, so can put a state that dispersion binds, as it does a large adsorbed molecule, far too high. This sort missed our check against the temperatures at which chlorosilanes and TiCl₄ begin to etch fluoride powders, which tests only an order. Over 17 cases, the energy of an atom's whole removal from one flat face in r²SCAN+rVV10 put 28 of 38 like pairs (74%) in the measured order, where the mark was 75% and chance gives 50%. Those cases rest on seven slabs, and no other ligand or sort of surface was tested. With two or more ligands on the atom, one search alone can miss a far lower form. "], "members": [{"member": "CoCl₂(10-14)", "note": "[Co's share of the crystal] + 2 C₂H₆ → Co(C₂H₅)₂ + 2 HCl. In r²SCAN+rVV10 another spin of Co(C₂H₅)₂ lies within 0.3 eV, which the other methods didn't calculate and may prefer. The Co ion's spin changes, on which methods differ much. It doesn't depend on the face. Its own record lists a doubt.", "r²SCAN+rVV10": 6.1, "HSE06-D3(BJ)": 6.59, "rev-vdW-DF2": 5.11, "RPBE": 4.36, "ωB97M-V": 6.68}, {"member": "CoCl₂(10-14) with one added CoCl₂ unit", "note": "[Co's share of the crystal] + 2 C₂H₆ → Co(C₂H₅)₂ + 2 HCl. In r²SCAN+rVV10 another spin of Co(C₂H₅)₂ lies within 0.3 eV, which the other methods didn't calculate and may prefer. The Co ion's spin changes, on which methods differ much. It doesn't depend on the face.", "r²SCAN+rVV10": 6.1, "HSE06-D3(BJ)": 6.59, "rev-vdW-DF2": 5.11, "RPBE": 4.36, "ωB97M-V": 6.68}, {"member": "CuCl₂(001)", "note": "[Cu's share of the crystal] + 2 C₂H₆ → Cu(C₂H₅)₂ + 2 HCl. It doesn't depend on the face. Its own record lists a doubt.", "r²SCAN+rVV10": 5.07, "HSE06-D3(BJ)": 5.18, "rev-vdW-DF2": 4.38, "RPBE": 3.48}, {"member": "LaCl₃(10-10)", "note": "[La's share of the crystal] + 2 C₂H₆ → LaCl(C₂H₅)₂ + 2 HCl. It doesn't depend on the face.", "r²SCAN+rVV10": 8.84, "HSE06-D3(BJ)": 8.92, "rev-vdW-DF2": 8.35, "RPBE": 6.8, "ωB97M-V": 9.15}, {"member": "MgCl₂(10-14)", "note": "[Mg's share of the crystal] + 2 C₂H₆ → Mg(C₂H₅)₂ + 2 HCl. It doesn't depend on the face.", "r²SCAN+rVV10": 7.75, "HSE06-D3(BJ)": 7.66, "rev-vdW-DF2": 7.12, "RPBE": 6.25, "ωB97M-V": 7.59}, {"member": "MnCl₂(10-14)", "note": "[Mn's share of the crystal] + 2 C₂H₆ → Mn(C₂H₅)₂ + 2 HCl. It doesn't depend on the face.", "r²SCAN+rVV10": 7.0, "HSE06-D3(BJ)": 7.05, "rev-vdW-DF2": 6.37, "RPBE": 5.38, "ωB97M-V": 7.14}, {"member": "NiCl₂(10-14)", "note": "[Ni's share of the crystal] + 2 C₂H₆ → Ni(C₂H₅)₂ + 2 HCl. The Ni ion's spin changes, on which methods differ much. It doesn't depend on the face. Its own record lists a doubt.", "r²SCAN+rVV10": 5.59, "HSE06-D3(BJ)": 5.94, "rev-vdW-DF2": 4.41, "RPBE": 3.71, "ωB97M-V": 6.01}, {"member": "NiCl₂(10-14) with one added NiCl₂ unit", "note": "[Ni's share of the crystal] + 2 C₂H₆ → Ni(C₂H₅)₂ + 2 HCl. The Ni ion's spin changes, on which methods differ much. It doesn't depend on the face.", "r²SCAN+rVV10": 5.59, "HSE06-D3(BJ)": 5.94, "rev-vdW-DF2": 4.41, "RPBE": 3.71, "ωB97M-V": 6.01}, {"member": "α-PdCl₂(110)", "note": "[Pd's share of the crystal] + 2 C₂H₆ → Pd(C₂H₅)₂ + 2 HCl. It doesn't depend on the face.", "r²SCAN+rVV10": 4.28, "HSE06-D3(BJ)": 4.34, "rev-vdW-DF2": 3.88, "RPBE": 2.95}, {"member": "δ-ZnCl₂(100)", "note": "[Zn's share of the crystal] + 2 C₂H₆ → Zn(C₂H₅)₂ + 2 HCl. It doesn't depend on the face.", "r²SCAN+rVV10": 4.96, "HSE06-D3(BJ)": 4.94, "rev-vdW-DF2": 4.42, "RPBE": 3.62, "ωB97M-V": 4.88}], "agreement": {"margin": 0.03, "all methods but RPBE": {"on_each_member's_sign": {"agree": 10, "disagree": 0}, "on_each_pair's_order": {"agree": 38, "disagree": 1, "too_close_to_tell": 6}}, "all methods": {"on_each_member's_sign": {"agree": 10, "disagree": 0}, "on_each_pair's_order": {"agree": 38, "disagree": 1, "too_close_to_tell": 6}}, "HSE06-D3(BJ) against r²SCAN+rVV10": {"on_each_member's_sign": {"agree": 10, "disagree": 0}, "on_each_pair's_order": {"agree": 43, "disagree": 0, "too_close_to_tell": 2}, "mean_difference": 0.187, "mean_absolute_difference_as_percent_of_the_mean_size": 3.4, "mean_absolute_difference_in_changes_between_members_as_percent_of_their_mean_size": 15.5}, "rev-vdW-DF2 against r²SCAN+rVV10": {"on_each_member's_sign": {"agree": 10, "disagree": 0}, "on_each_pair's_order": {"agree": 38, "disagree": 1, "too_close_to_tell": 6}, "mean_difference": -0.772, "mean_absolute_difference_as_percent_of_the_mean_size": 12.6, "mean_absolute_difference_in_changes_between_members_as_percent_of_their_mean_size": 21.1}, "ωB97M-V against r²SCAN+rVV10": {"on_each_member's_sign": {"agree": 8, "disagree": 0}, "on_each_pair's_order": {"agree": 26, "disagree": 0, "too_close_to_tell": 2}, "mean_difference": 0.276, "mean_absolute_difference_as_percent_of_the_mean_size": 5.2, "mean_absolute_difference_in_changes_between_members_as_percent_of_their_mean_size": 22.4}, "RPBE against r²SCAN+rVV10": {"on_each_member's_sign": {"agree": 10, "disagree": 0}, "on_each_pair's_order": {"agree": 42, "disagree": 1, "too_close_to_tell": 2}, "mean_difference": -1.67, "mean_absolute_difference_as_percent_of_the_mean_size": 27.2, "mean_absolute_difference_in_changes_between_members_as_percent_of_their_mean_size": 17.5}}}]}